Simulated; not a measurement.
{"formula": "HoCu4In", "space_group": "F-43m", "property": "surface energy and work function", "of": {"face": "(1 1 1)", "terminations": ["In, with Cu at 0.51 Å beneath it as cut", "3 Cu, with Ho at 1.55 Å beneath it as cut"]}, "method": {"name": "r²SCAN on a slab", "program": "our DFT code", "known_error": "In our r²SCAN tests, work functions were 0.2 eV too low on average and up to 0.7 (37 faces of 16 crystals), and five elements' mean surface energies within 21% of measurement; compounds' are untested."}, "notes": ["The surface stress is rough: in our test on one face of a metal, it went from 0.8 to 1.9 N/m with the mesh and the thickness.", "The cut breaks 27.1 Cu–In (2.96 Å), 13.6 Cu–Cu (2.52 Å), 13.6 Ho–Cu (2.96 Å) and 4.5 Ho–In (3.09 Å) bonds per nm², for the two new faces together.", "The slab's two sides differ, so its energy and stress are their means, and any pair of numbers is in the order of the terminations.", "The slab is bare and stoichiometric. A learned potential (PET-OMat) chose its cut and starting positions, from which r²SCAN relaxed it, with its middle held. A reconstruction may have been missed, and no other thickness was tried.", "The remaining notes are on the crystal's structure and ground state.", "Ho is calculated as trivalent, with its 4f electrons held in the core, so their moment and levels are left out. Its PAW file is pslibrary's, regenerated with an added f projector that was set by agreement with VASP."], "structure": {"cell": {"a": 7.147}, "sites": [["Ho", "4a", 0, 0, 0], ["Cu", "16e", 0.6247, 0.6247, 0.6247], ["In", "4c", 0.25, 0.25, 0.25]], "relaxed_in": "r²SCAN", "starting_structure": "a calculated one from the Open Quantum Materials Database", "slab": {"atoms": 24, "thickness_A": 16.5, "surface_cell": {"a": 5.05, "b": 5.05, "gamma": 120.0}}}, "values": {"mean_surface_energy_J_per_m2": 1.65, "work_function_eV": [4.68, 4.92], "mean_tensile_surface_stress_averaged_over_directions_N_per_m": 1.2, "outer_atoms_move_out_from_slab_middle_A": [{"In": -0.03}, {"Cu": -0.07}]}, "ground_state": {"method": "r²SCAN", "program": "our DFT code", "energy_above_hull_meV_per_atom": 0, "magnetic_order_without_4f_moments": "none"}, "notes_on_the_results": {"notes": ["Another cut of this face gives 1.66 J/m², as the mean of its two sides."]}, "run_times": {"this_property": ["The learned potential PET-OMat, first guess at the structure, which DFT may not use (6 atoms): 10 s on 4 vCPUs (AMD EPYC).", "The learned potential PET-OMat, screening and relaxations of candidate slabs, 4 runs (at most 112 atoms): from 44 s (1 face) to 2.1 min (7 faces) on 16 vCPUs (AMD EPYC), summing to 4.3 min.", "Our DFT code, r²SCAN relaxation in a fixed cell, 6 runs (cell with vacuum): from 22 s (24 atoms, 64 k-points, 4 steps) to 66 s (30 atoms, 48 k-points, 5 steps) on 16 vCPUs (AMD EPYC), summing to 4.6 min.", "Our DFT code, r²SCAN single point, 7 runs: from 33 s (24 atoms, 121 k-points, cell with vacuum) to 97 s (30 atoms, 88 k-points, cell with vacuum) on 16 vCPUs (AMD EPYC), summing to 7.2 min.", "Our DFT code, r²SCAN single point, 3 runs (6 atoms): from 1.7 min (1,936 k-points) to 2.8 min (2,288 k-points) on 4 vCPUs (AMD EPYC), summing to 6.5 min.", "Together these used 4.7 vCPU-hours.", "These runs were for 6 cuts of its faces together."]}}